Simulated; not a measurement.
{"formula": "Mg3CdTe4", "space_group": "P-43m", "property": "core-level binding energy in X-ray photoemission", "of": {"line": "Cd 3d5/2"}, "method": {"name": "HSE06 without the valence electrons' spin–orbit coupling, with a core electron taken out of one atom in a supercell of 32 atoms, and the valence electrons relaxed (ΔSCF)", "program": "dft", "known_error": "In our tests without moments, this calculation in HSE06 put 15 measured lines of elements past Ti too low by 0.4 to 2.8 eV, so only differences between one element's crystals should be set against measurements."}, "notes": ["The hole leaves the supercell charged. The DFT code adds 0.37 eV for its periodic images, with the electrons' permittivity of 5.5 that it gives in r²SCAN.", "Counted from the valence band's top, an energy tells as much of that top as of the atom's charge, and a spectrum that is counted from the Fermi level would lie higher.", "If the valence band's top is mainly of the p states of Te, spin–orbit coupling would raise it, and the energy with it, by tenths of an eV.", "The energies are the calculation's own, with no measured line to set their scale. In the supercell, the DFT code's search for a lower state of the electrons was off. Satellites, vibrations and surfaces are left out.", "The remaining notes are on the crystal's structure and ground state.", "The gap in r²SCAN+rVV10 is typically 20 to 30% too narrow, by our tests.", "With spin–orbit coupling a gap in r²SCAN+rVV10 is usually too narrow, so it needn't be nearer the real one than the gap without."], "structure": {"cell": {"a": 6.458}, "sites": [["Mg", "3c", 0, 0.5, 0.5], ["Cd", "1a", 0, 0, 0], ["Te", "4e", 0.253, 0.253, 0.253]], "relaxed_in": "r²SCAN+rVV10", "starting_structure": "an ordered model of a disordered alloy, made by putting other elements into a structure from the Materials Project or the Crystallography Open Database and relaxing it with the learned potential PET-OMat"}, "values": {"binding_energy_from_the_valence_band_top_eV": 401.84, "counted_from": "the valence band's top"}, "ground_state": {"method": "r²SCAN+rVV10", "program": "dft", "energy_above_hull_meV_per_atom": 2, "magnetic_order": "none"}, "notes_on_the_results": {"notes": ["The same calculation in plain r²SCAN gives 404.36 eV. Part of that difference is the core's own, and alike in all of the element's crystals."]}, "run_times": {"this_property": ["HSE06 single point (8 atoms, 32 k-points): 14 s on 16 vCPUs (AMD EPYC).", "r²SCAN DFPT permittivity and Born charges with their ground state (8 atoms, 5×5×5 k-mesh, 5×5×5 k-mesh for the density and further k-points of its own for the field's response): 15 s on 16 vCPUs (AMD EPYC).", "pydefect, image-charge correction: 1 s on 4 vCPUs (Intel Xeon).", "HSE06 ΔSCF core-level binding energy from a ground state and a spin-polarised core-hole run (32 atoms, 2×2×2 k-mesh): 6.0 min on 32 vCPUs (Intel Xeon).", "r²SCAN+rVV10 single point (8 atoms, 32 k-points): 5 s on 4 vCPUs (Intel Xeon).", "r²SCAN single point (8 atoms, 32 k-points): 6 s on 4 vCPUs (AMD EPYC).", "r²SCAN ΔSCF core-level binding energy from a ground state and a spin-polarised core-hole run (32 atoms, 2×2×2 k-mesh): 31 s on 16 vCPUs (AMD EPYC).", "Together these used 3.5 vCPU-hours."]}}